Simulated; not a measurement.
{"material": "amorphous La₂₉Hf₂₆Al₂₄Zr₂₁ oxynitride with 6% N", "family": "amorphous high-κ oxides", "design": {"base": "Hf", "second": "Al", "second_percent": 24, "third": "La", "third_percent": 29, "fourth": "Zr", "fourth_percent": 21, "nitrogen": 6}, "nominal_atomic_percent": {"Al": 8.94, "Hf": 9.69, "La": 10.8, "N": 3.76, "O": 58.98, "Zr": 7.82}, "method": "The learned potential PET-MAD-S 1.6 cooled 6 melts of about 101 atoms (starting temperature 4300 to 4500 K) at 95 to 99 K/ps, with its pressure corrected to DFT's, to 45% of their starting temperature, and then to 300 K in a few ps. r²SCAN+rVV10 then relaxed each glass's atoms and volume at 0 K. Springs kept the hot anions from pairing. So fast a quench leaves more disorder than a real glass has, and the composition may really crystallise or unmix. VASP then calculated the cells in r²SCAN+rVV10 at one k-point, without spin. A cell counts as relaxed if no force is over 0.15 eV/Å. A learned potential proposes how the ions follow a strain or a field, and directions in which it slides are pinned. That can leave one cell's modulus a fifth too high. The moduli are Voigt's averages, an upper bound. Neighbours are counted within 1.32 times the cation's usual distance to its three nearest anions, and their means are over the cations. The mean bond length averages each kind of bond's median. The formation energy is from the elements' crystals and molecules, whose runs had their own cutoff and k-meshes, with no correction. The electrons' responses are plain r²SCAN's. The spectrum is of independent electrons on a finer mesh, with the empty bands raised by HSE06's shift. Tauc's line is fitted where α is 30,000 to 200,000 per cm, and no gap is given where it ends well below the cells' lowest transitions. The index is at 633 nm, from ε∞ in a finite field, with that spectrum's dispersion.", "check_against_measurements": {"summary": "Against measurements on dense films and bulk glasses of oxides and oxynitrides, this method's mean error, and its root-mean-square error in a change, were: density 1% low and 5% (45 cases); Young's modulus 18% low and 21% (29 cases); index 1% high and 3% (34 cases); dielectric constant κ 3% low and 37% (76 cases); Tauc gap 13% low and 23% (31 cases, and 1 with no value). Over amorphous materials of all sorts, they were 1% high and 2% for 50 bond lengths, and 1% high and 13% for 53 coordination numbers. No formation energy or thermal conductivity was compared.", "properties": {"density": {"bar": "met", "least_change_taken_as_resolved": "12%"}, "Young's modulus": {"bar": "missed, with an error in a change of 21% (23% among films), against a bar of 11% and 64% for predicting no change", "least_change_taken_as_resolved": "26%"}, "refractive index": {"bar": "missed, with an error in a change of 4.1% among films, against a bar of 3.5% and 19% for predicting no change", "least_change_taken_as_resolved": "7%"}, "dielectric constant κ": {"bar": "missed, with an error in a change of 37% (45% among films), against a bar of 15% and 90% for predicting no change", "least_change_taken_as_resolved": "57%"}, "Tauc gap": {"bar": "missed, with an error in a change of 23%, against a bar of 9% and 39% for predicting no change", "least_change_taken_as_resolved": "26%"}, "mean bond length": {"bar": "missed, with an error in a change of 2.7% among films, against a bar of 2% and 22% for predicting no change", "least_change_taken_as_resolved": "4%"}, "mean coordination number": {"bar": "missed, with an error in a change of 13% (15% among films), against a bar of 10% and 69% for predicting no change", "least_change_taken_as_resolved": "17%"}}}, "density_g_per_cm3": {"mean": 6.346, "standard_error": 0.05, "cells": 6}, "youngs_modulus_gpa": {"mean": 116.447, "standard_error": 5.473, "cells": 6}, "refractive_index": {"mean": 2.052, "standard_error": 0.012, "cells": 4}, "static_dielectric_constant": {"mean": 19.127, "standard_error": 0.817, "cells": 4}, "tauc_gap_ev": {"mean": 4.421, "standard_error": 0.102, "cells": 4}, "mean_coordination": {"mean": 6.053, "standard_error": 0.057, "cells": 6}, "mean_bond_length_angstrom": {"mean": 2.196, "standard_error": 0.002, "cells": 6}, "formation_energy_ev_per_atom": {"mean": -3.492, "standard_error": 0.007, "cells": 6}, "reuss_lower_bound_on_youngs_modulus_gpa": 102.152, "neighbours": {"Al": {"N": {"number": 0.352, "median_distance_angstrom": 1.85}, "O": {"number": 4.056, "median_distance_angstrom": 1.801}}, "Hf": {"N": {"number": 0.39, "median_distance_angstrom": 2.075}, "O": {"number": 5.729, "median_distance_angstrom": 2.101}}, "La": {"N": {"number": 0.385, "median_distance_angstrom": 2.554}, "O": {"number": 6.969, "median_distance_angstrom": 2.507}}, "N": {"Al": {"number": 0.826, "median_distance_angstrom": 1.85}, "Hf": {"number": 1.0, "median_distance_angstrom": 2.075}, "La": {"number": 1.087, "median_distance_angstrom": 2.554}, "Zr": {"number": 1.043, "median_distance_angstrom": 2.106}}, "O": {"Al": {"number": 0.612, "median_distance_angstrom": 1.801}, "Hf": {"number": 0.944, "median_distance_angstrom": 2.101}, "La": {"number": 1.265, "median_distance_angstrom": 2.507}, "Zr": {"number": 0.746, "median_distance_angstrom": 2.121}}, "Zr": {"N": {"number": 0.5, "median_distance_angstrom": 2.106}, "O": {"number": 5.562, "median_distance_angstrom": 2.121}}}, "spectrum": {"note": "Near and below the gap it includes the defect states that so fast a quench leaves.", "photon_energy_ev": [3.4, 3.9, 4.4, 4.9, 5.4, 5.9, 6.4, 6.9, 7.4], "epsilon_2": [0.0, 0.0, 0.014, 0.215, 0.639, 1.221, 2.078, 3.36, 4.207]}, "notes_on_the_results": {"remarks": ["HSE06's highest filled and lowest empty levels at Γ, which may be a defect's, lie 4.40, 4.11, 4.50, 4.33 eV apart in the cells. It puts the six levels on each side of the gap 1.00 eV further apart, on average, than r²SCAN does.", "Tauc's line is fitted to the cells' mean r²SCAN spectrum of independent electrons, raised by that much, where α is 30,000 to 200,000 cm⁻¹. α first reaches 10,000 cm⁻¹ at 4.65 eV and 100,000 cm⁻¹ at 5.60 eV.", "The cells' own indices are 2.036, 2.035, 2.086, 2.051, and those cells' mean density is 6.371 g/cm³."]}, "run_times": ["melt and quench on the learned potential PET-MAD-S 1.6 (with VASP's single points, to correct its pressure), 6 runs (97 to 102 atoms): 3,882 to 5,061 s each on 4 vCPUs (Intel Xeon).", "r²SCAN+rVV10 relaxation in VASP, 6 runs (97 to 102 atoms): 356 to 609 s each on 16 vCPUs (AMD EPYC, Intel Xeon).", "r²SCAN response to a field in VASP, 4 runs (102 atoms): 2,538 to 3,317 s each on 16 vCPUs (AMD EPYC).", "r²SCAN+rVV10 force constants in VASP, 4 runs (102 atoms): 740 to 1,702 s each on 16 vCPUs (AMD EPYC).", "r²SCAN+rVV10 elastic constants in VASP, 6 runs (97 to 102 atoms): 1,021 to 2,567 s each on 16 vCPUs (AMD EPYC, Intel Xeon).", "HSE06 levels in VASP, 4 runs (102 atoms): 275 to 439 s each on 16 vCPUs (AMD EPYC).", "r²SCAN optical spectrum in VASP, 4 runs (102 atoms): 582 to 1,305 s each on 16 vCPUs (AMD EPYC, Intel Xeon)."]}